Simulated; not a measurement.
{"formula": "CaAl2GeO6", "space_group": "C2/c", "property": "electronic permittivity and Born charges", "method": {"name": "HSE06 perturbation theory, with the ions held, on the structure from r²SCAN", "program": "dft", "known_error": "In our tests of HSE06 on 19 crystals without moments, the electronic permittivity was typically 2% from the measured one, and at worst 35% too low."}, "notes": ["The indices and the reflectance, at normal incidence, hold well below the gap and above the vibrations, and the polarisability is by Clausius and Mossotti's relation. A single permittivity is a mean over directions, and the single index and the reflectance follow from the mean electronic permittivity. The principal indices are listed lowest first, and the birefringence is their spread.", "Tensors have x along a and y in the plane of a and b, and a Born tensor is that of the atom at its site's listed position, with a row for each direction of the field. An element's sites are numbered in the structure's order.", "The remaining notes are on the crystal's structure and ground state.", "The gap in r²SCAN is typically 20 to 30% too narrow, by our tests."], "caution": "Some of these results are doubtful; see the notes after them.", "structure": {"cell": {"a": 8.641, "b": 10.691, "c": 5.872, "beta": 115.61}, "sites": [["Ca", "4e", 0, 0.1047, 0.25], ["Al", "8f", 0.1291, 0.4246, 0.1658], ["Ge", "4e", 0, 0.8055, 0.25], ["O", "8f", 0.0959, 0.2655, 0.0454], ["O", "8f", 0.1204, 0.4479, 0.4639], ["O", "8f", 0.1333, 0.0856, 0.6925]], "relaxed_in": "r²SCAN", "starting_structure": "a calculated one from the Alexandria database"}, "values": {"electronic_permittivity": 2.79, "refractive_index": 1.67, "principal_refractive_indices": [1.651, 1.664, 1.699], "birefringence": 0.048, "reflectance_below_the_gap": 0.063, "electronic_polarisability_Å3_per_formula_unit": 10.9, "electronic_permittivity_tensor": [[2.73, 0, -0.03], [0, 2.77, 0], [-0.03, 0, 2.88]], "born_charges_e": [{"site": "Ca", "mean": 2.37, "tensor": [[2.07, 0, -0.18], [0, 2.4, 0], [-0.15, 0, 2.66]]}, {"site": "Al", "mean": 2.82, "tensor": [[3.15, -0.07, 0.18], [-0.28, 2.66, 0], [0.01, 0.18, 2.67]]}, {"site": "Ge", "mean": 3.09, "tensor": [[2.97, 0, -0.13], [0, 3.12, 0], [0.01, 0, 3.17]]}, {"site": "O1", "mean": -1.79, "tensor": [[-1.34, -0.11, 0.01], [-0.13, -2.12, -0.54], [0.05, -0.51, -1.92]]}, {"site": "O2", "mean": -1.89, "tensor": [[-2.08, 0.11, 0.04], [0.07, -1.58, -0.39], [0.17, -0.31, -1.99]]}, {"site": "O3", "mean": -1.87, "tensor": [[-2.24, 0.34, -0.07], [0.27, -1.72, -0.08], [-0.16, -0.03, -1.67]]}]}, "ground_state": {"method": "r²SCAN", "program": "dft", "energy_above_hull_meV_per_atom": 84, "magnetic_order": "none"}, "notes_on_the_results": {"notes": ["The structure's stability wasn't tested in HSE06. In r²SCAN a vibration at Γ is imaginary, at 24i cm⁻¹."]}, "run_times": {"this_property": ["HSE06 single point (20 atoms, 12 k-points): 12 s on 16 vCPUs (Intel Xeon).", "HSE06 DFPT permittivity and Born charges with their ground state (20 atoms, 12 k-points, further k-points of its own for the field's response): 43 s on 16 vCPUs (AMD EPYC).", "Together these used 15 vCPU-minutes."]}}